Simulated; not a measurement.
{"kind": "the pinning of a ferroelectric domain wall by a point defect", "material": "LiNbO₃", "phase": "the lithium niobate structure (R3c, on hexagonal axes), whose non-polar parent is R-3c", "condition": "on its own relaxed lattice", "wall": "180° wall on (11-20), the Y wall", "defect": "Ta in place of Nb, neutral", "site": "at (0, 0, 0) of the non-polar parent's rhombohedral cell", "method": "Plane-wave PAW DFT at 0 K, with no applied field and no zero-point energy, in our DFT code, whose builds are named with the runs below. The main method is r²SCAN+rVV10, on whose forces the structures were relaxed. The periodic cell has 220 sites and two walls, and is 28 Å long. Its vectors are held at the clean cell's, midway through a step. The defect repeats every 8.9 Å along the wall, one to 82 Å², and every energy is for that area. One wall was put at 4 places, 2.6 Å apart. At each, the defect began on its own site, wherever the switching had carried that, and its diffusion wasn't searched. Deep in a domain the defect lies 9.0 Å or more from either wall. Each time DFT relaxed it, the learned potential PET-MAD then relaxed 11 shaken copies, and DFT tried the lowest other forms that it found, and those from the wall's other places, if any. A wall's stated distance leaves out any slide or lean of under a fifth of a step. At its lowest place, the host's moves and any empty site count from a clean cell whose wall lies only about there, which can shift them by 0.1 Å or more. A climbing elastic band joins each place to the next. It began on the clean wall's path, and on another too where PET-MAD found a lower one from other orders of the moving rows. The values in r²SCAN, PBEsol, LDA and HSE06 are single points on the main method's structures, stretched to each one's own lattice, which tend to agree better than separate relaxations would. A step has separate humps for Li's and Nb's crossings, and the LDA's higher one can differ from the main method's, so no barrier is given in the LDA, and its energies at the bands' tops may lie under its own tops. Our DFT code's energies are on a shifted 2×2×1 k-mesh, at a cutoff of 540 eV (510 in HSE06). Its search for lower electronic states was on for each of those points, which were closed shells, without spin.", "numerical_checks": "For 55 cases in AlN, GaN and ZnO, a cell of 1.5 or 2 times the area, with longer columns, changed 54 bindings by 0.012 eV on average (7% of their mean size, and 0.15 eV at most, though some under 0.04 eV rose by half or more), and one by 0.22 eV, or 46% (GaN's N vacancy with a charge of +3, which took another form in the wider cell). But the barrier through the defect, less the clean wall's, fell in 46 of the 47 that have one, on average by about 100% of its mean size, and in nine enough to change its sign. For three defects in PbTiO₃, at 2.25 times the area, those two changes were 27% and 87%. For six at HfO₂'s Pbca wall, at twice the area, they were 7% and 104%, and for a charged vacancy the second changed sign. At another of HfO₂'s (010) walls three bindings fell by 8 to 38%, most for a charged vacancy that had held the wall partway through a step. So barriers, and such bindings, hold only for the cell that is named. Other walls of fluorites, and the niobates, hadn't been compared so. In 16 cases VASP's bindings on the same structures differed by 4% on average. Three times as many shaken copies changed none of 15 defects in AlN, HfO₂ and PbTiO₃ by over 1 meV, but shakes can miss a lower form altogether. Only fluorites can have had such starts, and the method says if they did. ", "series": ["The 180° wall on (11-20), the Y wall, in LiNbO₃, on its own relaxed lattice, with a defect at (0, 0, 0) of the non-polar parent's rhombohedral cell, in a supercell of 220 sites, changing the defect"], "lab_check": "No measured barrier or binding energy was found, nor any directly measured wall energy, so those are unchecked. The main method met all three marks on walls' structure, which were set beforehand. Across LiNbO₃'s Y wall Nb's shift changes by 55.5 pm, against an imaged 55 (1% more), and goes from −90% to +90% in 4.8 Å, against 2.6 to 5.2 (arXiv:1807.06525). The Y wall is 11% lower than the X wall, and is the one that real domains favour (as quoted in arXiv:1611.02059).", "frame": "The wall lies in the xy plane, with the domain A above it and B below, and a step moves it upwards, so that B grows. From the non-polar parent, A's cations are shifted against its anions towards +x, and B's towards −x, and at a 90° wall both towards +z as well. A row is a line of atoms along x.", "meanings": "The binding energy is how far the lowest of the wall's places lies below the defect deep in the domain that it prefers. It's about zero or negative for a defect that repels the wall. The highest climb is the largest rise from any place to a later one as the wall passes, where steps beyond those calculated are taken to have the clean barrier.", "binding_energy_eV": {"r²SCAN+rVV10": 0.042, "r²SCAN": 0.042, "PBEsol": 0.033, "LDA": 0.024, "HSE06": 0.046}, "energy_deep_in_B_less_that_deep_in_A_eV": {"r²SCAN+rVV10": 0.001, "r²SCAN": 0.0, "PBEsol": 0.001, "LDA": 0.001, "HSE06": 0.0}, "clean_wall's_barrier_eV": {"r²SCAN+rVV10": 0.212, "r²SCAN": 0.214, "PBEsol": 0.172}, "barrier_of_the_step_through_the_defect_upwards_and_downwards_eV": {"r²SCAN+rVV10": [0.181, 0.18], "r²SCAN": [0.179, 0.178], "PBEsol": [0.146, 0.145], "HSE06": [0.175, 0.174]}, "highest_climb_to_pass_the_defect_upwards_and_downwards_eV": {"r²SCAN+rVV10": [0.254, 0.254], "r²SCAN": [0.256, 0.256], "PBEsol": [0.205, 0.204], "HSE06": [0.265, 0.265]}, "as_the_wall_passes": {"states": ["defect deep in A", "wall 3.9 Å below the defect", "top of band 1", "wall 1.3 Å below the defect", "top of band 2", "wall 1.3 Å above the defect", "top of band 3", "wall 3.8 Å above the defect", "defect deep in B"], "energies_eV": {"r²SCAN+rVV10": [0.0, -0.016, 0.183, -0.042, 0.139, -0.041, 0.184, -0.015, 0.001], "r²SCAN": [0.0, -0.017, 0.183, -0.042, 0.137, -0.042, 0.183, -0.018, 0.0], "PBEsol": [0.0, -0.012, 0.149, -0.033, 0.114, -0.032, 0.15, -0.013, 0.001], "LDA": [0.0, -0.008, 0.127, -0.024, 0.105, -0.024, 0.129, -0.006, 0.001], "HSE06": [0.0, -0.018, 0.185, -0.046, 0.13, -0.045, 0.186, -0.02, 0.0]}}, "in_r²SCAN+rVV10": {"clean_wall_energy_mJ_per_m2": 174, "single_domain": {"lattice_Å": {"a": 5.117, "c": 13.838}, "change_of_polarisation_as_the_wall_passes_by_Berry_phases_µC_per_cm2": 165.4}, "deep_in_A": {"Ta in place of Nb": {"distances_to_the_nearest_counter_ions_Å": [1.89, 1.89, 1.9, 2.09, 2.1, 2.1], "Bader_charge": 3.02}, "furthest_move_of_a_host_atom": "Li, by 0.02 Å"}, "deep_in_B": {"Ta in place of Nb": {"distances_to_the_nearest_counter_ions_Å": [1.89, 1.89, 1.9, 2.09, 2.1, 2.1], "Bader_charge": 3.02}, "furthest_move_of_a_host_atom": "Li, by 0.03 Å"}, "at_the_lowest_of_the_wall's_places": {"Ta in place of Nb": {"distances_to_the_nearest_counter_ions_Å": [1.9, 1.94, 1.95, 2.0, 2.06, 2.08], "Bader_charge": 3.04}, "furthest_move_of_a_host_atom": "Li, by 0.03 Å"}}, "from_the_last_filled_level_to_the_first_empty_one_on_the_k-mesh_deep_in_A_deep_in_B_and_at_the_lowest_place_eV": {"r²SCAN+rVV10": [3.6, 3.6, 3.62], "HSE06": [4.59, 4.59, 4.6], "with_the_walls_and_no_defect": {"r²SCAN+rVV10": 3.61, "HSE06": 4.6}}, "structure_in_r²SCAN+rVV10": {"about": "The atoms within 3.9 Å of the defect at the lowest of the wall's places, in Å from it.", "atoms": ["Ta 0.000 0.000 0.000", "O 0.975 1.504 -0.623", "O 0.943 -0.212 1.677", "O 1.071 -1.341 -0.917", "O -1.252 0.166 -1.552", "O -1.322 1.268 0.953", "O -1.338 -1.437 0.691", "Li -2.963 -0.037 0.036", "Li -0.668 2.931 0.068", "Li 0.506 1.473 -2.574", "Li -0.640 -1.439 2.588", "Li 1.628 1.464 2.563", "Li 1.677 -2.989 0.040", "Li -1.857 -1.466 -2.551", "O 0.937 3.107 1.572", "O 0.954 -2.915 1.907", "Nb 2.109 -1.528 -2.552", "O -1.154 2.909 -1.880", "O -1.253 -3.106 -1.596", "O 1.195 -0.158 -3.518", "Nb -2.296 -2.938 0.039", "Nb -2.267 1.507 2.585", "Nb 2.313 2.968 0.039", "O 3.252 1.617 1.006", "Nb 2.350 -1.441 2.574", "O 3.288 -1.680 0.956", "O -1.390 0.158 3.580", "Nb -2.494 1.424 -2.566"]}, "run_times": ["r²SCAN+rVV10 relaxation of the unit cell in our DFT code, with starts or steps proposed by the learned potential PET-MAD, and its Berry phases (10 atoms): 77 s on 8 vCPUs (AMD EPYC).", "r²SCAN+rVV10 relaxations and elastic bands of a clean wall in our DFT code, with starts or steps proposed by the learned potential PET-MAD (110 atoms): 1,343 s on 8 vCPUs (AMD EPYC).", "r²SCAN+rVV10 single points in our DFT code, with a search for lower electronic states, 3 runs (110 to 220 atoms): 279 to 1,551 s each on 16 vCPUs (AMD EPYC).", "r²SCAN+rVV10 relaxations and elastic bands of the clean wall in the defect's cell, in our DFT code, with starts or steps proposed by the learned potential PET-MAD (220 atoms): 1,283 s on 32 vCPUs (AMD EPYC).", "r²SCAN+rVV10 relaxations of the defect with the wall at one place, in our DFT code, with starts or steps proposed by the learned potential PET-MAD, 6 runs (220 atoms): 230 to 328 s each on 16 vCPUs (AMD EPYC).", "r²SCAN+rVV10 relaxations in our DFT code, where the defect's forms at the wall's places differed, from each other's: 8 s on 16 vCPUs (AMD EPYC).", "r²SCAN+rVV10 elastic bands of one step of the wall, in our DFT code, with starts or steps proposed by the learned potential PET-MAD, 3 runs (220 atoms): 1,044 to 2,693 s each on 16 vCPUs (AMD EPYC).", "r²SCAN relaxation of the unit cell in our DFT code, with starts or steps proposed by the learned potential PET-MAD, and its Berry phases (10 atoms): 94 s on 8 vCPUs (AMD EPYC).", "r²SCAN single points in our DFT code, with a search for lower electronic states, 2 runs (220 atoms): 487 to 1,161 s each on 16 vCPUs (AMD EPYC).", "PBEsol relaxation of the unit cell in our DFT code, with starts or steps proposed by the learned potential PET-MAD, and its Berry phases (10 atoms): 50 s on 8 vCPUs (AMD EPYC).", "PBEsol single points in our DFT code, with a search for lower electronic states, 2 runs (220 atoms): 149 to 324 s each on 16 vCPUs (AMD EPYC).", "LDA relaxation of the unit cell in our DFT code, with starts or steps proposed by the learned potential PET-MAD, and its Berry phases (10 atoms): 43 s on 8 vCPUs (AMD EPYC).", "LDA single points in our DFT code, with a search for lower electronic states, 2 runs (220 atoms): 140 to 289 s each on 16 vCPUs (AMD EPYC).", "HSE06 relaxation of the unit cell in our DFT code, with starts or steps proposed by the learned potential PET-MAD (10 atoms): 138 s on 8 vCPUs (AMD EPYC).", "HSE06 single points in our DFT code, with a search for lower electronic states, 2 runs (220 atoms): 99 to 155 s each on one H200."]}